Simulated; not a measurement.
{"formula": "InN", "space_group": "P6_3mc", "property": "barrier to an ion's migration", "of": {"ion": "In", "charge": 3, "mechanism": "interstitial", "path": "the easiest"}, "method": {"name": "r²SCAN in a supercell, on paths from nudged elastic bands in the learned potential PET-MAD", "program": "The DFT code, with UPET 0.3.1 and ASE 3.30 for the paths", "known_error": "For insulators' own interstitials we have compared only four barriers with measurements, and plain r²SCAN was 0.2 to 0.4 eV too low for F in three fluorites, and 0.06 for Ag in AgBr."}, "notes": ["The barrier is the least energy, above the lowest form of one isolated interstitial, at which the hops that were found join into an endless path. The energy to make the interstitial, its binding to other defects, and zero-point motion are left out.", "The potential's own values, the hops' lengths and the size corrections come from structures that the learned potential PET-MAD relaxed and DFT didn't. The potential was trained on r²SCAN, and has no notion of charge.", "Each energy has its own size correction, for the strain between the defect and its periodic copies, which the potential finds in a cell of 192 atoms. By a sum over point charges, the charge's interaction with its copies makes the barrier too high by about 1.1 eV divided by the static permittivity, which wasn't calculated.", "The limiting hop is that of DFT's path, and needn't be the one that sets the potential's own barrier.", "Within one search, any second potential only recalculates the energies, with no atom moved, and its figures aren't given here.", "Fixed settings of the search for hops, unless a run says otherwise: BFGS relaxes the defect's forms to 0.015 eV/Å or for 150 steps, whichever comes first. A band starts with 5 to 9 images between its ends, and has springs of 1 eV/Å² and the improved tangent. FIRE moves it to 0.3 eV/Å or for 25 steps, and then, with its top image climbing and looser limits for the others, to 0.04 eV/Å or for 80 steps. A band that passes a resting place is split there. A top image that hasn't settled is then moved on its own, by BFGS. A hop is given up if its ends relax to other places, if over 0.12 eV/Å is left on its top image, or if an atom jumps over 2.2 Å between images. In a larger cell BFGS relaxes each form and saddle to 0.01 eV/Å or for 110 steps, with a saddle kept from moving along its band. Any band still running 120 minutes into the search is stopped, and so is any relaxation at 180 minutes.", "Fixed settings of DFT's correction of a hop: it takes up to 10 quasi-Newton steps, which start from the potential's force constants and move no atom over 0.2 Å. They end once the next is predicted to change the energy by under 0.02 eV, or 0.06 after the last that is allowed, and that change is added. A saddle whose first forces reach 0.15 eV/Å (rms) is also tested by a step off it."], "caution": "Some of these results are doubtful; see the notes after them.", "values": {"barrier_eV": 0.85, "path_crosses_the_crystal": "in all three directions", "hops_calculated_in_DFT": [{"between": "form B and form B", "atoms_move_by_Å": [2.51, 1.87, 1.05], "saddle_above_the_lowest_form_eV": 0.85}, {"between": "form A and form B", "atoms_move_by_Å": [2.66, 2.25, 1.05], "saddle_above_the_lowest_form_eV": 0.85}, {"between": "form A and form A", "atoms_move_by_Å": [2.78, 2.27], "saddle_above_the_lowest_form_eV": 0.85}, {"between": "form A and form B", "atoms_move_by_Å": [2.66, 2.25, 1.05], "saddle_above_the_lowest_form_eV": 0.86}, {"between": "form A and form B", "atoms_move_by_Å": [2.08, 1.87], "saddle_above_the_lowest_form_eV": 0.86}, {"between": "form A and form A", "atoms_move_by_Å": [2.28, 2.25], "saddle_above_the_lowest_form_eV": 0.93}, {"between": "form A and form B", "atoms_move_by_Å": [2.49, 2.25, 1.05], "saddle_above_the_lowest_form_eV": 0.94}], "energy_above_the_lowest_form_eV": {"form A": 0.0, "form B": 0.0}, "neighbours_of_the_ion_that_moves_farthest": {"at_the_limiting_saddle": "3 N at 2.02 to 2.30 Å, 1 more N at 2.71 Å and 5 In at 2.77 to 3.13 Å", "nearest_other_atom_there": "In at 3.28 Å", "nearest_N_there_had_they_not_moved": "1.75 to 2.52 Å"}, "size_correction_in_the_barrier_eV": -0.07, "by_the_learned_potential_alone": {"barrier_eV": null, "energies_along_the_limiting_hop_without_size_correction_eV": [0.06, 0.05, 0.29, 0.7, 0.88, 0.47, 0.07], "limiting_hop_bows_by_Å": 0.1}}, "structure": {"cell": {"a": 3.548, "c": 5.722}, "sites": [["In", "2b", "1/3", "2/3", 0], ["N", "2b", "1/3", "2/3", 0.3794]], "relaxed_in": "r²SCAN", "starting_structure": "a measured one from the Crystallography Open Database"}, "ground_state": {"method": "r²SCAN", "program": "dft", "energy_above_hull_meV_per_atom": 0, "magnetic_order": "none"}, "notes_on_the_results": {"notes": ["The supercell has 48 atoms and repeats every 9.1 Å, with the crystal's lattice held. The interstitial is made by adding In³⁺, against a uniform background charge, so no polaron goes with it. The crystal's gap is too narrow to tell whether the interstitial keeps that charge, or passes some of it to the bands.", "As the potential relaxes it, without DFT, the interstitial can rest in several forms. Form A is at (0.00, 0.00, 0.17), with 6 N at 2.21 to 2.54 Å and 6 In at 2.68 to 2.95 Å. Form B, which is 0.03 eV lower, is a pair of In atoms 2.74 Å apart, in place of one on a site of In.", "For the lowest interstitial, the other form and 2 of the other saddles, DFT's energy is that of a structure which the potential relaxed and DFT didn't, since DFT's forces on it were already small.", "On the potential's interstitial and saddle, r²SCAN found forces of 0.09 eV/Å (rms). Relaxing the saddle in r²SCAN moved atoms by up to 0.05 Å. That took 1 step for the saddle.", "The potential's own barrier has no value, since the top of a hop that may decide the barrier changes from 0.59 to 1.42 eV between supercells of 48 and 192 atoms. Taken as they stand, its energies give 0.80 eV.", "The search follows a limited number of forms and hops, and can miss a lower path. Of 40 candidate hops, 34 were followed to a saddle, and 25 of those proved to be several hops in a row.", "The remaining notes are on the crystal's structure and ground state.", "In r²SCAN, a gap as narrow as this crystal's is often half the real one, or less."]}, "run_times": {"this_property": ["The learned potential PET-MAD, relaxations and nudged elastic bands for an interstitial's hops (49 atoms, at least 34 paths, minima and saddles relaxed again with 193 atoms): 26 min on 16 vCPUs (Intel Xeon).", "The learned potential PET-MAD, finite-difference Hessian to precondition DFT's steps, 9 runs (49 atoms): 29 to 36 s each on 4 vCPUs (AMD EPYC), summing to 4.8 min.", "r²SCAN single point, 14 runs (49 atoms, 80 k-points, charged cell): 46 s to 3.2 min each on 16 vCPUs, summing to 24 min.", "Together these used 13 vCPU-hours."]}}